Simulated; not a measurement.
{"formula": "Ti2Mn2CoIrSi2", "space_group": "P-4m2", "property": "electric field gradients and quadrupole couplings", "method": {"name": "r²SCAN", "program": "dft", "known_error": "These runs use's own PAW data, which differ from the ground state's."}, "notes": ["The gradients are for atoms at rest. Vzz is the tensor's principal value of largest size. A coupling is the size of eQVzz/h, for the isotope's tabulated quadrupole moment Q (Stone, IAEA, INDC(NDS)-0833, 2021). A site's number counts its element's sites in the structure's order.", "Spin–orbit coupling is left out, which can move the gradients at and beside Ir. In our tests it moved some heavy elements' by next to nothing, and Bi's in Bi₂Se₃ by over half.", "The remaining notes are on the crystal's structure and ground state.", "r²SCAN puts the magnetic metals Cr, Fe and Co too low in energy beside many of their compounds, so one that has been made can seem unstable, most of all where that element is among its competing phases.", "In an intermetallic compound, boride, carbide or silicide of a transition metal, the gap in r²SCAN can be too wide as well as too narrow."], "caution": "Some of these results are doubtful; see the notes after them.", "structure": {"cell": {"a": 4.088, "c": 5.794}, "sites": [["Ti", "2g", 0, 0.5, 0.2406], ["Mn", "1a", 0, 0, 0], ["Mn", "1c", 0.5, 0.5, 0.5], ["Co", "1b", 0.5, 0.5, 0], ["Ir", "1d", 0, 0, 0.5], ["Si", "2g", 0, 0.5, 0.7555]], "relaxed_in": "r²SCAN", "starting_structure": "a calculated one from the Open Quantum Materials Database"}, "values": {"sites": {"Ti": {"Vzz_1e21_V_per_m2": 1.53, "asymmetry": 0.83, "isotope": "49Ti", "quadrupole_coupling_size_MHz": 9.16, "highest_NQR_line_MHz": 1.82}, "Mn1": {"Vzz_1e21_V_per_m2": -1.19, "asymmetry": 0.0, "isotope": "55Mn", "quadrupole_coupling_size_MHz": 9.5, "highest_NQR_line_MHz": 2.85}, "Mn2": {"Vzz_1e21_V_per_m2": 1.5, "asymmetry": 0.0, "isotope": "55Mn", "quadrupole_coupling_size_MHz": 12.0, "highest_NQR_line_MHz": 3.59}, "Co": {"Vzz_1e21_V_per_m2": -0.45, "asymmetry": 0.0, "isotope": "59Co", "quadrupole_coupling_size_MHz": 4.61, "highest_NQR_line_MHz": 0.988}, "Ir": {"Vzz_1e21_V_per_m2": 1.81, "asymmetry": 0.0, "Vzz_axis": "along c", "isotope": "191Ir", "quadrupole_coupling_size_MHz": 35.7, "highest_NQR_line_MHz": 17.8}, "Si": {"Vzz_1e21_V_per_m2": 0.22, "asymmetry": 0.6}}}, "ground_state": {"method": "r²SCAN", "program": "dft", "energy_above_hull_meV_per_atom": 94, "magnetic_order": "none"}, "notes_on_the_results": {"notes": ["By Löwdin's projections in the DFT code, Ir's d orbitals hold 8.03 electrons, and dxy + dx²−y² − (dxz + dyz)/2 − dz² is +0.01, with z along the axis of Vzz. These counts move charge from anions to cations, so they compare only between sites with like neighbours, and to about 0.03 electron. A positive imbalance makes Vzz more positive, but uneven p orbitals, which aren't counted, often outweigh it.", "The gradient at Ir is less sure than the known error says.", "Where the asymmetry is near 1, Vzz's sign and axis say little."]}, "run_times": {"this_property": ["r²SCAN single point with electric field gradients (8 atoms, 392 k-points): 17 s on 4 vCPUs (Intel Xeon).", "r²SCAN single point (8 atoms, 392 k-points): 20 s on 4 vCPUs (AMD EPYC).", "Together these used 2.5 vCPU-minutes."]}}